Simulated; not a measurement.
{"formula": "Fe2Co", "space_group": "I4/mmm", "property": "electric field gradients and quadrupole couplings", "method": {"name": "r²SCAN", "program": "dft", "known_error": "In our tests on 74 crystals, none a known magnet or with a U, 83 quadrupole couplings lay typically 10% from the measured ones, but small ones can be far off, and in four salts with nearly degenerate d orbitals Fe's Mössbauer splittings were mostly 1.6 to 3 times too large."}, "notes": ["The gradients are for atoms at rest. Vzz is the tensor's principal value of largest size. A coupling is the size of eQVzz/h, for the isotope's tabulated quadrupole moment Q (Stone, IAEA, INDC(NDS)-0833, 2021).", "The gradients are those of the magnetic state, whose order, uneven filling of the orbitals or slight distortion can give a site a gradient or an asymmetry that the structure's symmetry forbids. Where it makes a site's atoms differ, the largest is given. An NQR line leaves out the hyperfine field of that order, which would split it.", "The remaining notes are on the crystal's structure and ground state.", "r²SCAN can give a metal moments that are too large, or that the real one lacks, and can choose the wrong order."], "caution": "Some of these results are doubtful; see the notes after them.", "structure": {"cell": {"a": 2.833, "c": 8.612}, "sites": [["Fe", "4e", 0, 0, 0.3367], ["Co", "2a", 0, 0, 0]], "relaxed_in": "r²SCAN", "starting_structure": "a calculated one from the Alexandria database"}, "values": {"sites": {"Fe": {"Vzz_1e21_V_per_m2": 0.31, "asymmetry": 0.0}, "Co": {"Vzz_1e21_V_per_m2": 0.03}}}, "ground_state": {"method": "r²SCAN", "program": "dft", "energy_above_hull_meV_per_atom": 0, "magnetic_order": "ferromagnetic"}, "notes_on_the_results": {"notes": ["By Löwdin's projections, Co's d orbitals hold 7.77 electrons, and dxy + dx²−y² − (dxz + dyz)/2 − dz² is 0.00, with z along the axis of Vzz. These counts move charge from anions to cations, so they compare only between sites with like neighbours, and to about 0.03 electron. A positive imbalance makes Vzz more positive, but uneven p orbitals, which aren't counted, often outweigh it.", "At Fe, a coarser mesh of k-points may change the gradient by up to a quarter, or by 0.04 × 10²¹ V/m² where it is small.", "At Co the asymmetry comes out as 0.00, with Vzz along c, and 59Co's coupling and highest NQR line as 0.287 and 0.061 MHz. Only Vzz is given as a value, and it shows only that the gradient is near zero, since in a metal so small a one may be mostly the k-mesh's noise."]}, "run_times": {"this_property": ["r²SCAN single point with electric field gradients, 2 runs (3 atoms, spin-polarised): 29 s (11,979 k-points) and 52 s (30,375 k-points) on 16 vCPUs (AMD EPYC).", "r²SCAN single point (3 atoms, 6,561 k-points, spin-polarised): 49 s on 4 vCPUs (Intel Xeon).", "Together these used 25 vCPU-minutes."]}}